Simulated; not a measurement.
{"formula": "Sr2NiHfO6", "space_group": "Fm-3m", "property": "band gap under pressure", "method": {"name": "r²SCAN+U (U = 2.4 eV on Ni), from cells of slightly less and more volume with the shape and atoms relaxed, at 0 K", "program": "dft", "known_error": "In our tests of r²SCAN on nine mostly stiff crystals without moments, the gap's dE/d ln V was on average 1.0 eV from the measured one and its dE/dP 7 meV per GPa, though a soft crystal's error per GPa can be many times that."}, "notes": ["The slopes leave out spin–orbit coupling, which can change them.", "The remaining notes are on the crystal's structure and ground state.", "In a compound of low-spin Fe, Co or Ni without moments, the gap in r²SCAN+U can be too wide as well as too narrow."], "values": {"gap_slope_with_pressure_meV_per_GPa": 26.0, "gap_slope_with_log_volume_eV": -4.69, "least_direct_gap_slope_with_log_volume_eV": -4.7, "hydrostatic_bulk_modulus_GPa": 180}, "structure": {"cell": {"a": 7.821}, "sites": [["Sr", "8c", 0.25, 0.25, 0.25], ["Ni", "4a", 0, 0, 0], ["Hf", "4b", 0.5, 0.5, 0.5], ["O", "24e", 0.2388, 0, 0]], "relaxed_in": "r²SCAN+U (U = 2.4 eV on Ni)", "starting_structure": "a calculated one from the Alexandria database"}, "ground_state": {"method": "r²SCAN+U", "program": "dft", "energy_above_hull_meV_per_atom": 64, "band_gap_eV": 1.12, "band_gap_with_spin_orbit_eV": 1.11, "magnetic_order": "none"}, "notes_on_the_results": {"notes": ["With 2% less and more volume (steps of 0.02 in ln V), and the shape and atoms relaxed, the pressure changes by +3.77 and −3.44 GPa, which is a bulk modulus of 180 GPa.", "The r²SCAN+U gap changes by +95 meV when squeezed and by −93 meV when stretched, so dE/d ln V is −4.69 eV and dE/dP is 26.0 meV per GPa.", "The gap stays direct, so the least direct gap has nearly the same slope."]}, "run_times": {"this_property": ["r²SCAN+U relaxation in a fixed cell, 3 runs (10 atoms, 7×7×7 k-mesh, 3 steps): 15 to 17 s each on 4 vCPUs (Intel Xeon), summing to 48 s.", "r²SCAN+U single point with band energies, 3 runs (10 atoms, 7×7×7 k-mesh, bands at 21 k-points): 10 s each on 4 vCPUs (Intel Xeon), summing to 30 s.", "Together these used 5.2 vCPU-minutes."]}}